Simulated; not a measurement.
{"formula": "ZrAl3", "space_group": "I4/mmm", "property": "relaxed structure and ground state", "method": {"name": "vdW-DF3-opt2", "program": "VASP 6.6.1", "in_general": "The crystal is relaxed with density functional theory in VASP, a plane-wave PAW code, using vdW-DF3-opt2, a nonlocal van der Waals functional, with spin. DFT starts from a learned potential's guess (PET-MAD or PET-OMat) where that lies near the starting structure, and from the starting structure too where the guess goes far. A few collinear magnetic orders are tried wherever a moment survives, and the relaxation keeps the starting symmetry unless such an order lowers it. All this is at 0 K, for perfectly ordered crystals, without zero-point energy, spin–orbit coupling or a Hubbard U. VASP gives the energies, forces and stresses, and our own optimiser moves the atoms and the cell, with the stress corrected for the finite cutoff."}, "structure": {"cell": {"a": 4, "c": 17.264}, "sites": [["Zr", "4e", 0, 0, 0.1188], ["Al", "4c", 0, 0.5, 0], ["Al", "4d", 0, 0.5, 0.25], ["Al", "4e", 0, 0, 0.3749]], "relaxed_in": "vdW-DF3-opt2", "starting_structure": "a measured one from the Crystallography Open Database", "before_relaxation": {"space_group": "I4/mmm", "cell": {"a": 3.999, "c": 17.283}, "sites": [["Zr", "4e", 0, 0, 0.1189], ["Al", "4c", 0, 0.5, 0], ["Al", "4d", 0, 0.5, 0.25], ["Al", "4e", 0, 0, 0.375]]}}, "values": {"volume_Å3_per_atom": 17.26, "density_g_per_cm3": 4.14, "formation_energy_eV_per_atom": -0.502, "band_gap_eV": 0.0, "magnetic_order": "none"}, "measured": ["Measured at an unlisted temperature: a = 3.999 Å and c = 17.283 Å (Ma et al., Acta Crystallographica B, 1992; COD 2100751). The relaxed volume is 0.1% smaller. In the measured cell, the relaxed fractional coordinates put every atom within 0.01 Å of its measured place."], "notes_on_the_results": {"notes": ["Relaxed ZrAl₃: space group I4/mmm, 8 atoms in the primitive cell, 17.26 Å³ per atom, 4.14 g/cm³", "Neighbours: Zr has 12 Al (4 at 2.83, 4 at 2.86 and 4 at 3.02 Å) [cuboctahedron]. Al1 has 8 Al (4 at 2.83 and 4 at 2.94 Å) and 4 Zr at 2.86 Å [cuboctahedron]. Al2 has 8 Al (4 at 2.83 and 4 at 2.94 Å) and 4 Zr at 3.02 Å [cuboctahedron]. Al3 has 4 Zr at 2.83 Å and 8 Al at 2.94 Å [cuboctahedron]. The shortest Zr–Zr distance is 4.00 Å.", "Formation energy: −0.502 eV per atom, from hcp Zr (space group P6_3/mmc) and fcc Al (space group Fm-3m).", "Magnetism: no moments survive from a start with parallel spins.", "Band gap (vdW-DF3-opt2): none, so it is a metal. Its electrons could fill whole bands, but these overlap the next by at least 1.91 eV. The density of states at the Fermi level, averaged over about 0.1 eV, is 0.24 per eV per atom."]}, "run_times": {"this_calculation": ["VASP, vdW-DF3-opt2 single point, 2 runs (8 atoms): 30 s (75 k-points, spin-polarised, light settings) and 41 s (400 k-points) on 16 vCPUs.", "The learned potential PET-OMat, finite-difference Hessian to precondition DFT's relaxation, 2 runs (8 atoms): 10 to 11 s each on 4 vCPUs (Intel Xeon).", "VASP, vdW-DF3-opt2 relaxation, 2 runs (8 atoms): 68 s (144 k-points, 4 steps) and 1.7 min (400 k-points, 3 steps) on 16 vCPUs (AMD EPYC).", "VASP, vdW-DF3-opt2 single point with band energies (8 atoms, 400 k-points, bands at 87 k-points): 85 s on 16 vCPUs (AMD EPYC).", "Together these used 88 vCPU-minutes."]}}